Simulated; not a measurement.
{"title": "A matched pair for the selective deposition of Ni: NiCp₂, with SiMe₃(NMe₂) as the inhibitor, on Cu(111) and on SiOCH", "precursor": "NiCp₂ [bis(cyclopentadienyl)nickel]", "inhibitor": "SiMe₃(NMe₂) [(dimethylamino)trimethylsilane]", "co-reactant": "H₂ [hydrogen]", "series": ["Selective deposition: each precursor, after SiMe₃(NMe₂) [(dimethylamino)trimethylsilane], on two surfaces. The first is bare Cu(111), and the second is methylated amorphous SiO₂ (a model of SiOCH), with 2.8 Si–CH₃ and 1.4 OH per nm²"], "method": "Plane-wave PAW DFT, on periodic slabs. Learned potentials quenched any glass and proposed the poses and paths, and r²SCAN+rVV10 refined the lowest, so it gives the structures, bond lengths and charges. The other functionals' energies are single points on those structures, with hybrids only where the slab has a gap. A lower pose or path may exist, and only a few sorts of first reaction were searched. On a layer those were up to three sorts at what is left of the surface, and one attack on the inhibitor.", "known_errors": "Such calculations failed our test of whether they predict a measured selectivity. A kinetic rule, which we fixed beforehand, turned their energies into a call of growth on one surface, on the other, or with no selectivity. It was right for 22 of 50 published cases (44%), where always saying “no selectivity” is right for 25. Of the 25 selective cases it got 6 and had 3 backwards, and it called 9 of the other 25 selective. Where all the functionals agreed it was right for 19 of 38. On 24 further cases it got 11, as does that same guess. This tests the slabs, the energies and that rule together, and says nothing of any one energy's accuracy. The simpler comparisons of rates that are given here weren't tested themselves, and neither they nor the methods' agreement should be read as a forecast of whether or where a film grows. Each surface is one small, ideal patch, which is taken to stay as it is. A rate is that of the most reactive site that was found, however scarce, so a face with few such sites can seem as reactive as one with many. Steps, grain boundaries, dirt, later reactions, the precursor's decomposition in the gas and the growth of nuclei are left out, so a ratio of first steps' rates isn't a film's selectivity. This method's transition states missed our check against measurements: r²SCAN+rVV10 put 18 of 19, mostly of small molecules on silicon and metals, lower against the gas than experiments do, and was off by 0.38 eV on average (76% of their mean size, or 3.7 decades in a rate at 250 °C), and rev-vdW-DF2 by 0.30 eV (59%). A second check judged r²SCAN+rVV10's mean errors by pass marks that we fixed beforehand. Its measurements are mostly of small molecules, and its desorptions mostly of weakly bound ones, near 200 K. The 55 free-energy barriers to desorption from metals were 22% off, mostly too high, which passes, but is no better than guessing one value for all (rev-vdW-DF2 was 30% off, mostly too low, and misses). Without Au and Ag r²SCAN+rVV10's error is 32%, which would miss. The 31 on bare oxides and graphite were 18% off, which passes (rev-vdW-DF2 was 29% off, and misses). The 20 prefactors of desorption were 1.5 decades off, mostly too high, which only just passes, but is no better than guessing one value for all. The 16 free-energy barriers to a first reaction on metals were 26% off, mostly too low, which misses (rev-vdW-DF2 was 26% off, mostly too low, and misses). The 14 free-energy barriers to a layer's decomposition on metals were 51% off, mostly too high, which misses, and is no better than guessing one value for all (rev-vdW-DF2 was 50% off, and misses). The worst was four times too high, in a perfect layer that left its fragments no free site, and 3 more layers gave no value. The 10 chances that a precursor reacts at a collision were 4.2 decades off, too high in 8, which misses, and is no better than guessing one value for all (rev-vdW-DF2 was 4.0 decades off, too high in 8, and misses). About half of those references are our estimates from the dose that saturates a face, whereas the calculation is for its best site. The 12 chances that H₂ or CH₄ reacts at a collision with a metal were 1.6 decades off, too high in 12, which passes (rev-vdW-DF2 was 1.0 decades off, too high in 10, and passes). The 43 full layers' densities were 27% off, which misses. On metals the outcome was right for 42 of 43 molecules that react on heating, and 18 of 27 that leave whole, which misses. Another 5 of its slowest cases hadn't ended. No rate was checked for a precursor of Mo, Ru or Hf, on a native oxide, or for any precursor on a layer. The SiOCH slab may not be in its lowest form. ", "definitions": "Energies are electronic ones, in eV, with no zero-point term. A binding energy, a top and a reaction energy count from the surface and the molecule apart, and are negative where they lie lower. A reaction's top is its highest saddle, or what stands in for one, and its products may lie higher still. Its barrier is that top above the whole molecule's bound state, as it's given. No barrier was searched between that state and the gas or a path's start, so the desorption barrier is taken as the binding's size. A reaction's values are those of the site where its path was followed, and its product may lie lower at another. A table of the fastest reaction's rates takes each method's own fastest at each temperature. But on a layer each reaction's way in from the gas was followed too, and gives the top where it's the harder step. A layer's loss counts from the intact layer, with any co-reactant apart. It's that of one of the better-held molecules, so a weaker one may go sooner, and the last ones later. A method that has no value for it is given r²SCAN+rVV10's in the fates. Those and the uptakes are a freshly dosed layer's, before any co-reactant. A star marks what is bound to the surface, and ·H a molecule or ligand that has taken up a hydrogen.", "rates": {"about": "Rates are by transition-state theory, from each named method's energies on r²SCAN+rVV10's structures, with a value for each temperature. The spread is the range of the methods' logarithms. rev-vdW-DF2 and optB88-vdW are close kin, so their agreement shows little. Gases are ideal, with their translation, rigid rotation, symmetry number and spin. Calculated vibrations are r²SCAN+rVV10's harmonic ones, of the whole molecule and of the surface's light atoms that it engages. A small imaginary one counts as real, and any under 50 cm⁻¹ is raised to that. Estimated vibrations come from a rule of ours, which turns a gas's rigid motions into soft vibrations and is fitted to calculated ones, so their prefactors are only typical ones. On 919 calculated states, most of them outside that fit, it misses the free energy's thermal part by 12% on average (about 13-fold in a rate at 280 °C), and by far more with bulky ligands, so it's shifted to match a like calculated state where there is one. For a bulky precursor that is bonded or reacting on an insulator's layer, that shift instead comes from fits of ours to how tightly its structure is held, made on about 4,000 calculated states. With each face left out in turn, they miss those states' thermal part by 5% on average (about threefold in a rate at 250 °C). They're less sure in the most crowded states, and at a top that is no saddle. Every site is taken to cover 0.2 nm², to match the calculated one, to ignore its neighbours and to trap each molecule that strikes it while it's empty. Desorption follows from that by detailed balance. “At once” marks a constant over kT/h, about 10¹³ s⁻¹, where this theory fails and no spread is given. A reaction's rate is how fast an unreacted site is converted for good, if that were its only reaction. A product can fall back until its by-product leaves, or until a further step uses it up, which is assumed to take a second. Only the time that a site spends unreacted is counted, so a rate can exceed that step's. A layer's group that leaves as a molecule counts as lost only once it's in the gas. An H atom that splits off an arriving molecule on a metal is assumed not to return. The rate includes the wait for a molecule, so it can't exceed the collisions, and methods that all reach that limit may still differ on the barrier. Tunnelling, other conformers and a weakly bound molecule's free gliding are left out, so the spread isn't the whole error. These are single steps on an ideal face, and not rates of growth.", "celsius": [150, 250, 350], "pressures_Pa": {"precursor": 10, "inhibitor": 100, "co-reactant": 100}}, "surfaces": {"Cu(111)": {"is": "bare Cu(111)", "work_function_eV": {"r²SCAN+rVV10": 4.93}}, "SiOCH": {"is": "methylated amorphous SiO₂ (a model of SiOCH), with 2.8 Si–CH₃ and 1.4 OH per nm²", "note": "This is one patch of 1.5 nm² of one glass, whose sites differ from each other and from other patches'. It has strained small rings, and hollows about 5 Å deep. Its methyls are all on top, where a real low-k film also has them inside, and often pores.", "slab's_band_edges_from_the_vacuum_eV": {"r²SCAN+rVV10": {"highest_filled": -7.73, "lowest_empty": -1.43}, "HSE06-D3(BJ)": {"highest_filled": -8.57, "lowest_empty": -1.24}}}}, "precursor_on_the_clean_surfaces": {"SiOCH": {"cell": "1.45 nm², 109 atoms before the gas, 1×1 k-points and 540 eV", "whole_molecule": {"held_by": "no bond or hydrogen bond, going by distances", "shortest_distances_Å": {"its Ni to the face's H": 2.75}, "bader_charge_of_the_bound_molecule_e": 0.03, "binding_energy_eV": {"r²SCAN+rVV10": -0.64, "rev-vdW-DF2": -0.55, "optB88-vdW": -0.79, "HSE06-D3(BJ)": -0.7, "ωB97M-V": -0.69, "spread": "0.24 eV (38%)"}, "vibrations": "calculated", "desorption": {"log10_prefactor_per_second_at_250_C": 16.4, "log10_rate_constant_per_second": {"r²SCAN+rVV10": [10.2, 11.4, 12.2], "rev-vdW-DF2": [11.3, 12.3, 12.9], "optB88-vdW": [8.4, 9.9, 11.0], "HSE06-D3(BJ)": [9.5, 10.8, 11.7], "ωB97M-V": [9.6, 10.9, 11.8], "spread": [2.9, 2.4, 1.9]}}}, "fastest_reaction_by_r²SCAN+rVV10_at_250_C": {"equation": "O–H* + NiCp₂ → O–Ni(C₅H₅)* + CpH", "sort": "exchange of its C₅H₅ with the face's O–H", "lengths_at_its_top_Å": {"O–H, parting": 1.34, "H–C, forming": 1.3, "Ni–O, forming": 1.97}, "barrier_eV": {"r²SCAN+rVV10": 0.88, "rev-vdW-DF2": 0.88, "optB88-vdW": 0.83, "HSE06-D3(BJ)": 0.89, "ωB97M-V": 1.01, "spread": "0.18 eV (20%)"}, "reaction_energy_with_the_by_product_in_the_gas_eV": {"r²SCAN+rVV10": 0.47, "rev-vdW-DF2": 0.4, "optB88-vdW": 0.21, "HSE06-D3(BJ)": 0.28, "ωB97M-V": 0.31, "spread": "0.26 eV (55%)"}, "the_same_with_the_product_settled_to_a_lower_form_which_the_rates_do_not_use_eV": {"r²SCAN+rVV10": 0.35, "rev-vdW-DF2": 0.29, "optB88-vdW": 0.05, "HSE06-D3(BJ)": 0.14, "ωB97M-V": 0.16, "spread": "0.30 eV (86%)"}, "desorption_barrier_of_the_by_product_eV": {"r²SCAN+rVV10": 0.68, "rev-vdW-DF2": 0.53, "optB88-vdW": 0.71, "HSE06-D3(BJ)": 0.58, "ωB97M-V": 0.62, "spread": "0.18 eV (26%)"}, "vibrations": "calculated", "log10_prefactor_per_second_at_250_C": 11.9}}}, "inhibitor_on_the_clean_surfaces": {"Cu(111)": {"cell": "0.88 nm², 64 atoms before the gas, 4×4 k-points and 510 eV", "whole_molecule": {"held_by": "no bond or hydrogen bond, going by distances", "shortest_distances_Å": {"its N to the face's Cu": 2.36}, "its_most_stretched_bond": "Si–N, by 4%", "bader_charge_of_the_bound_molecule_e": 0.0, "binding_energy_eV": {"r²SCAN+rVV10": -0.93, "rev-vdW-DF2": -0.66, "optB88-vdW": -0.81, "spread": "0.27 eV (29%)"}, "vibrations": "calculated", "desorption": {"log10_prefactor_per_second_at_250_C": 18.0, "log10_rate_constant_per_second": {"r²SCAN+rVV10": [7.8, 9.7, 11.0], "rev-vdW-DF2": [11.0, 12.4, "at once"], "optB88-vdW": [9.2, 10.9, 12.0], "spread": [3.2, 2.7, null]}}}, "fastest_reaction_by_r²SCAN+rVV10_at_250_C": {"equation": "SiMe₃(NMe₂) → C₅H₁₄NSi* + H*, by C–H scission", "doubts": ["Some of these results are doubtful; see the notes after them."], "sort": "scission of one of its C–H bonds", "lengths_at_its_top_Å": {"C–H, parting": 2.1}, "bader_charge_of_the_gas's_atoms_at_its_end_e": -0.26, "barrier_eV": {"r²SCAN+rVV10": 0.96, "rev-vdW-DF2": 0.87, "optB88-vdW": 0.94, "spread": "0.09 eV (9%)"}, "top_eV": {"r²SCAN+rVV10": 0.03, "rev-vdW-DF2": 0.21, "optB88-vdW": 0.13, "spread": "0.18 eV"}, "reaction_energy_eV": {"r²SCAN+rVV10": -0.37, "rev-vdW-DF2": -0.09, "optB88-vdW": -0.17, "spread": "0.28 eV (76%)"}, "vibrations": "calculated", "log10_prefactor_per_second_at_250_C": 13.2, "notes_on_the_results": {"doubts": ["By r²SCAN+rVV10 at 250 °C its H could return within a second, so its rate holds only if that H is carried off."]}}, "log10_rate_of_the_fastest_reaction_per_site_per_second": {"r²SCAN+rVV10": [0.8, 0.7, 0.7], "rev-vdW-DF2": [-1.3, -1.0, -0.8], "optB88-vdW": [-0.3, -0.2, -0.1], "spread": [2.1, 1.7, 1.5]}, "other_reactions": [{"equation": "SiMe₃(NMe₂) → SiMe₃* + NMe₂*", "r²SCAN+rVV10": {"top_eV": 0.87, "reaction_energy_eV": -0.45}}]}, "SiOCH": {"cell": "1.45 nm², 109 atoms before the gas, 1×1 k-points and 540 eV", "whole_molecule": {"held_by": "1 hydrogen bond between its N and the face's H", "shortest_distances_Å": {"its N to the face's H": 1.68}, "bader_charge_of_the_bound_molecule_e": 0.08, "binding_energy_eV": {"r²SCAN+rVV10": -0.84, "rev-vdW-DF2": -0.79, "optB88-vdW": -0.98, "HSE06-D3(BJ)": -0.88, "ωB97M-V": -0.82, "spread": "0.19 eV (23%)"}, "vibrations": "calculated", "desorption": {"log10_prefactor_per_second_at_250_C": 18.2, "log10_rate_constant_per_second": {"r²SCAN+rVV10": [9.3, 11.0, 12.2], "rev-vdW-DF2": [9.9, 11.5, 12.6], "optB88-vdW": [7.6, 9.7, 11.0], "HSE06-D3(BJ)": [8.8, 10.6, 11.8], "ωB97M-V": [9.5, 11.2, 12.3], "spread": [2.3, 1.8, 1.6]}}}, "fastest_reaction_by_r²SCAN+rVV10_at_250_C": {"equation": "O–H* + SiMe₃(NMe₂) → O–SiMe₃* + HNMe₂", "sort": "exchange of its NMe₂ with the face's O–H", "lengths_at_its_top_Å": {"O–H, parting": 1.65, "H–N, forming": 1.05, "Si–O, forming": 2.31}, "barrier_eV": {"r²SCAN+rVV10": 0.56, "rev-vdW-DF2": 0.52, "optB88-vdW": 0.49, "HSE06-D3(BJ)": 0.58, "ωB97M-V": 0.5, "spread": "0.09 eV (16%)"}, "top_eV": {"r²SCAN+rVV10": -0.28, "rev-vdW-DF2": -0.27, "optB88-vdW": -0.49, "HSE06-D3(BJ)": -0.3, "ωB97M-V": -0.32, "spread": "0.22 eV (79%)"}, "reaction_energy_with_the_by_product_in_the_gas_eV": {"r²SCAN+rVV10": -1.0, "rev-vdW-DF2": -0.93, "optB88-vdW": -1.06, "HSE06-D3(BJ)": -1.07, "ωB97M-V": -1.02, "spread": "0.14 eV (14%)"}, "desorption_barrier_of_the_by_product_eV": {"r²SCAN+rVV10": 0.41, "rev-vdW-DF2": 0.4, "optB88-vdW": 0.57, "HSE06-D3(BJ)": 0.46, "ωB97M-V": 0.45, "spread": "0.17 eV (41%)"}, "vibrations": "calculated", "log10_prefactor_per_second_at_250_C": 11.9}, "log10_rate_of_the_fastest_reaction_per_site_per_second": {"r²SCAN+rVV10": [0.6, 0.3, 0.0], "rev-vdW-DF2": [0.5, 0.2, 0.0], "optB88-vdW": [3.0, 2.2, 1.7], "HSE06-D3(BJ)": [0.8, 0.4, 0.2], "ωB97M-V": [1.1, 0.6, 0.4], "spread": [2.5, 2.0, 1.7]}}}, "inhibitor_layers": {"Cu(111)": {"form": "a layer of SiC₅H₁₄N from SiMe₃(NMe₂), held by C–Cu bonds (SiMe₃(NMe₂) → SiC₅H₁₄N* + ½ H₂)", "height_Å": 6.2, "bonds_to_the_face": {"C–Cu": {"for_each_molecule": 1.5, "mean_Å": 2.17}, "N–Cu": {"for_each_molecule": 0.2, "mean_Å": 2.19}}, "share_of_the_face_hidden_from_above": 0.98, "widest_opening_from_above_Å": 0.5, "widest_opening_with_one_missing_Å": 5.2, "energy_of_adding_the_first_eV": {"r²SCAN+rVV10": -0.1, "rev-vdW-DF2": 0.21, "optB88-vdW": 0.15, "spread": "0.31 eV (310%)"}, "notes_on_the_results": {"doubts": ["By r²SCAN+rVV10 this form wouldn't be taken up in 100 s at 100 Pa and then stay for a second, between 100 and 300 °C, so the layer may not form.", "At 200 °C, with the inhibitor at 100 Pa and what it gives off at 0.1 Pa, this layer's free energy is about 2.2 eV a cell above that of the clean face, by r²SCAN+rVV10 and a lone molecule's thermal terms. So it would fill only with more of the inhibitor, or less of that gas."]}}, "SiOCH": {"form": "a layer of SiC₃H₉ from SiMe₃(NMe₂), held by Si–O bonds, in place of some of the face's H (SiMe₃(NMe₂) + H* → SiC₃H₉* + C₂H₇N)", "doubts": ["Some of these results are doubtful; see the notes after them."], "molecules_in_the_cell": 1, "molecules_per_nm2": 0.7, "height_Å": 3.1, "bonds_to_the_face": {"Si–O": {"for_each_molecule": 1.0, "mean_Å": 1.65}}, "share_of_the_face_hidden_from_above": 0.2, "widest_opening_from_above_Å": 10.4, "face's_protons_left_in_the_cell": {"O–H": 1}, "energy_of_adding_the_first_eV": {"r²SCAN+rVV10": -1.0, "rev-vdW-DF2": -0.94, "optB88-vdW": -1.09, "HSE06-D3(BJ)": -1.1, "ωB97M-V": -1.03, "spread": "0.16 eV (16%)"}, "loss_by_H₂": {"equation": "C₃H₉Si* + H₂ → C₃H₁₀Si + H*", "top_eV": {"r²SCAN+rVV10": 2.55, "rev-vdW-DF2": 2.48, "optB88-vdW": 2.53, "HSE06-D3(BJ)": 2.57, "ωB97M-V": 2.67, "spread": "0.19 eV (7%)"}, "reaction_energy_with_the_by_product_in_the_gas_eV": {"r²SCAN+rVV10": 1.37, "rev-vdW-DF2": 1.31, "optB88-vdW": 1.5, "HSE06-D3(BJ)": 1.38, "ωB97M-V": 1.38, "spread": "0.19 eV (14%)"}, "vibrations": "calculated", "log10_rate_per_molecule_per_second": {"r²SCAN+rVV10": [-27.3, -21.4, -17.4], "rev-vdW-DF2": [-26.5, -20.7, -16.8], "optB88-vdW": [-27.1, -21.2, -17.2], "HSE06-D3(BJ)": [-27.5, -21.5, -17.5], "ωB97M-V": [-28.8, -22.6, -18.4], "spread": [2.3, 1.9, 1.6]}}, "notes_on_the_results": {"doubts": ["The layer that we call full hides 20% of the face, not counting the face's own groups, and has an opening 10.4 Å wide. One more molecule can be added, and only our criterion on its energy stops the layer there."]}}}, "precursor_on_a_full_layer": {"Cu(111)": "It wasn't calculated, since this layer isn't shown to stay at any of these temperatures, by any of the methods.", "SiOCH": {"cell": "1.45 nm², with 121 atoms in the slab and its layer, 1×1 k-points and a cutoff of 540 eV", "whole_molecule": {"held_by": "no bond or hydrogen bond, going by distances", "shortest_distances_Å": {"its H to the face's O": 2.41}, "height_of_its_Ni_above_the_undisturbed_layer's_highest_heavy_atom_Å": 0.3, "bader_charge_of_the_bound_molecule_e": 0.01, "binding_energy_eV": {"r²SCAN+rVV10": -0.58, "rev-vdW-DF2": -0.53, "optB88-vdW": -0.76, "HSE06-D3(BJ)": -0.66, "spread": "0.23 eV (40%)"}, "vibrations": "estimated", "desorption": {"log10_prefactor_per_second_at_250_C": 16.2, "log10_rate_constant_per_second": {"r²SCAN+rVV10": [10.6, 11.7, 12.4], "rev-vdW-DF2": [11.2, 12.2, 12.8], "optB88-vdW": [8.4, 9.9, 10.9], "HSE06-D3(BJ)": [9.6, 10.9, 11.7], "spread": [2.8, 2.3, 1.9]}}}, "fastest_reaction_by_r²SCAN+rVV10_at_250_C": {"equation": "O–H* + NiCp₂ → O–Ni(C₅H₅)* + CpH", "sort": "exchange of its C₅H₅ with the face's O–H", "lengths_at_its_top_Å": {"O–H, parting": 1.25, "H–C, forming": 1.38, "Ni–O, forming": 1.91}, "barrier_eV": {"r²SCAN+rVV10": 1.56, "rev-vdW-DF2": 1.31, "optB88-vdW": 1.23, "HSE06-D3(BJ)": 1.82, "spread": "0.59 eV (38%)"}, "top_eV": {"r²SCAN+rVV10": 0.99, "rev-vdW-DF2": 0.77, "optB88-vdW": 0.46, "HSE06-D3(BJ)": 1.16, "spread": "0.70 eV (71%)"}, "reaction_energy_with_the_by_product_in_the_gas_eV": {"r²SCAN+rVV10": 0.95, "rev-vdW-DF2": 0.92, "optB88-vdW": 0.62, "HSE06-D3(BJ)": 0.77, "spread": "0.33 eV (35%)"}, "desorption_barrier_of_the_by_product_eV": {"r²SCAN+rVV10": 0.7, "rev-vdW-DF2": 0.86, "optB88-vdW": 0.93, "HSE06-D3(BJ)": 0.17, "spread": "0.76 eV (109%)"}, "vibrations": "calculated and estimated", "log10_prefactor_per_second_at_250_C": 11.7}, "log10_rate_of_the_fastest_reaction_per_site_per_second": {"r²SCAN+rVV10": [-11.7, -9.6, -8.1], "rev-vdW-DF2": [-9.2, -7.5, -6.4], "optB88-vdW": [-5.5, -4.5, -3.9], "HSE06-D3(BJ)": [-13.7, -11.2, -9.5], "spread": [8.2, 6.7, 5.6]}, "other_reactions": [{"equation": "O–[C₃H₉Si]* + NiCp₂ → O–Ni(C₅H₅)* + [C₃H₉Si]C₅H₅, where the inhibitor's group is in square brackets", "doubts": ["Some of these results are doubtful; see the notes after them."], "r²SCAN+rVV10": {"top_eV": 2.24, "reaction_energy_with_the_by_product_in_the_gas_eV": 1.62}, "notes_on_the_results": {"doubts": ["Its saddle wasn't followed down to the reactants and the products.", "The single point of the reaction's top lies 0.12 eV below the run that made its structure, so the two are probably in different electronic states."]}}]}}, "precursor_on_a_layer_with_one_molecule_missing": {"Cu(111)": "It wasn't calculated, since this layer isn't shown to stay at any of these temperatures, by any of the methods.", "SiOCH": "The cell holds one molecule, so this is the clean surface."}, "run_times": {"about": "Measured hours of all the calculations that this pair draws on, most of which other records share. A card is a GPU.", "programs": ["dft", "dft", "PET-MAD-S 1.6.0", "dft-python", "simple-dftd3 1.7"], "r²SCAN+rVV10": {"core_hours": 1289.19}, "rev-vdW-DF2": {"core_hours": 87.92}, "optB88-vdW": {"core_hours": 87.34}, "HSE06-D3(BJ)": {"core_hours": 57.85, "card_hours": 0.09}, "ωB97M-V": {"core_hours": 62.34, "card_hours": 0.16}, "searches, and other runs": {"core_hours": 318.42, "card_hours": 0.13}}}